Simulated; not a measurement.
{"formula": "Ba2YbNbO6", "space_group": "Fm-3m", "property": "band gap", "method": {"name": "HSE06, without phonons or spin–orbit coupling", "program": "dft", "known_error": "We have no test on such magnets, and in our tests on 44 magnetic insulators of 3d metals HSE06 missed the measured gap by 0.7 eV on average."}, "notes": ["Spin–orbit coupling, which is left out, splits a partly filled f shell, and may change this gap markedly.", "The remaining notes are on the crystal's structure and ground state.", "r²SCAN binds trivalent Yb too weakly, by about 0.6 eV for each Yb atom beyond its usual error, and divalent YbCl₂ by 0.4, in our tests against measurement. It also puts Yb's filled 4f levels too high, which narrows the gap of a compound of divalent Yb or closes it.", "r²SCAN can choose the wrong magnetic order, or give one to a crystal that really has none."], "caution": "The crystal's structure or ground state is in some doubt; see the notes after the results.", "values": {"band_gap_eV": 4.51, "gap_type": "direct", "valence_top_at": "Γ", "conduction_bottom_at": "Γ", "least_direct_gap_eV": 4.51, "band_gap_with_spin_orbit_eV": null}, "structure": {"cell": {"a": 8.4}, "sites": [["Ba", "8c", 0.25, 0.25, 0.25], ["Yb", "4a", 0, 0, 0], ["Nb", "4b", 0.5, 0.5, 0.5], ["O", "24e", 0.2624, 0, 0]], "relaxed_in": "r²SCAN", "starting_structure": "a calculated one from the Materials Project"}, "ground_state": {"method": "r²SCAN", "program": "dft", "energy_above_hull_meV_per_atom": 0, "band_gap_eV": 0.89, "band_gap_with_spin_orbit_eV": 0.68, "magnetic_order": "ferromagnetic", "kind_of_order_is_decided_in_this_method": false}, "notes_on_the_results": {"notes": ["Both edges belong to the majority spin.", "HSE06 with spin–orbit coupling isn't set up here for magnets. The change that the coupling makes in r²SCAN would leave a gap of 4.30 eV, but what it does to this partly filled shell there needn't hold in HSE06.", "The remaining notes are on the crystal's structure and ground state.", "A distortion to a lower symmetry strains the crystal by up to 0.2%, which is averaged out in the structure that is given."]}, "run_times": {"this_property": ["HSE06 single point with band energies (10 atoms, 4×4×4 k-mesh, bands at 3 k-points, spin-polarised): 81 s on 16 vCPUs (AMD EPYC)."]}}